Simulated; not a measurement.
{"formula": "BaTiOF4", "space_group": "Pbcm", "property": "infrared spectrum", "method": {"name": "r²SCAN, from the harmonic vibrations at Γ and the Born charges", "program": "dft", "known_error": "In our tests of r²SCAN on 200 measured infrared and Raman lines of 41 crystals, half of the frequencies were within 1.6% and nine in ten within 7%, soft ones worst, but no intensity was compared with a measurement."}, "notes": ["By symmetry, the optical modes are 12Ag + 13B1g + 9B2g + 8B3g, seen in Raman spectra alone; 8B1u + 12B2u + 11B3u, seen in infrared spectra alone; and 8Au, seen in neither.", "Only a few kinds of bond are examined in naming a mode's motion, so it may also stretch others.", "The lines are at their harmonic, transverse frequencies. Stability away from Γ wasn't calculated. Intensities are areas, averaged over directions and for a mole of the formula as it's written. A relative one has the largest as 100, and is null where symmetry forbids the line. Brackets give the direction of the field that is absorbed. Only the main shares of the kinetic energy are given.", "The remaining notes are on the crystal's structure and ground state.", "In a wide-gap oxide of Ti, V, Nb, Ta, Mo or W, the gap in r²SCAN is typically 0 to 15% below the measured edge of absorption, by our tests."], "structure": {"cell": {"a": 5.152, "b": 13.741, "c": 5.532}, "sites": [["Ba", "4d", 0.2415, 0.0932, 0.25], ["Ti", "4d", 0.186, 0.8232, 0.25], ["O", "4c", 0.9533, 0.25, 0], ["F", "4d", 0.1023, 0.4134, 0.25], ["F", "4d", 0.4905, 0.2647, 0.25], ["F", "8e", 0.3188, 0.5816, 0.5126]], "relaxed_in": "r²SCAN", "starting_structure": "a measured one from the Crystallography Open Database"}, "values": {"infrared_active_lines": 31, "strongest_line_cm-1": 512, "its_intensity_km_per_mol": 1197, "total_intensity_km_per_mol": 4739, "highest_polar_longitudinal_frequency_cm-1": 860, "lines": [{"frequency_cm-1": 44, "symmetry": "Ag", "relative_intensity": null, "raman_active": true, "kinetic_energy": "Ba 51%, F 25%, Ti 19%"}, {"frequency_cm-1": 52, "symmetry": "B2g", "relative_intensity": null, "raman_active": true, "kinetic_energy": "Ba 51%, Ti 24%, F 16%"}, {"frequency_cm-1": 59, "symmetry": "Au", "relative_intensity": null, "raman_active": false, "kinetic_energy": "Ba 91%"}, {"frequency_cm-1": 65, "symmetry": "B2g", "relative_intensity": null, "raman_active": true, "kinetic_energy": "F 76%, Ba 17%"}, {"frequency_cm-1": 67, "symmetry": "B2u (∥ b)", "relative_intensity": 0, "raman_active": false, "kinetic_energy": "Ba 81%, F 15%"}, {"frequency_cm-1": 74, "symmetry": "B3g", "relative_intensity": null, "raman_active": true, "kinetic_energy": "Ba 67%, F 33%"}, {"frequency_cm-1": 74, "symmetry": "B1u (∥ c)", "relative_intensity": 8, "raman_active": false, "kinetic_energy": "F 57%, Ba 33%"}, {"frequency_cm-1": 79, "symmetry": "B1g", "relative_intensity": null, "raman_active": true, "kinetic_energy": "Ba 73%, F 20%"}, {"frequency_cm-1": 83, "symmetry": "Ag", "relative_intensity": null, "raman_active": true, "kinetic_energy": "Ba 72%, F 17%"}, {"frequency_cm-1": 88, "symmetry": "B1u (∥ c)", "relative_intensity": 0, "raman_active": false, "kinetic_energy": "F 72%, O 26%"}, {"frequency_cm-1": 95, "symmetry": "B1g", "relative_intensity": null, "raman_active": true, "kinetic_energy": "Ba 94%"}, {"frequency_cm-1": 101, "symmetry": "Au", "relative_intensity": null, "raman_active": false, "kinetic_energy": "F 94%"}, {"frequency_cm-1": 102, "symmetry": "B3u (∥ a)", "relative_intensity": 9, "raman_active": false, "kinetic_energy": "Ba 47%, F 32%"}, {"frequency_cm-1": 107, "symmetry": "B3g", "relative_intensity": null, "raman_active": true, "kinetic_energy": "F 64%, Ba 30%"}, {"frequency_cm-1": 107, "symmetry": "B2g", "relative_intensity": null, "raman_active": true, "kinetic_energy": "F 63%, O 27%"}, {"frequency_cm-1": 108, "symmetry": "B2u (∥ b)", "relative_intensity": 6, "raman_active": false, "kinetic_energy": "F 50%, Ba 34%"}, {"frequency_cm-1": 111, "symmetry": "Ag", "relative_intensity": null, "raman_active": true, "kinetic_energy": "Ba 56%, F 30%"}, {"frequency_cm-1": 111, "symmetry": "B1g", "relative_intensity": null, "raman_active": true, "kinetic_energy": "F 58%, Ba 27%"}, {"frequency_cm-1": 115, "symmetry": "B3u (∥ a)", "relative_intensity": 0, "raman_active": false, "kinetic_energy": "Ba 90%"}, {"frequency_cm-1": 134, "symmetry": "B2g", "relative_intensity": null, "raman_active": true, "kinetic_energy": "F 72%, Ba 19%"}, {"frequency_cm-1": 136, "symmetry": "B1g", "relative_intensity": null, "raman_active": true, "kinetic_energy": "F 55%, Ti 36%"}, {"frequency_cm-1": 137, "symmetry": "B2u (∥ b)", "relative_intensity": 9, "raman_active": false, "kinetic_energy": "F 54%, Ba 34%"}, {"frequency_cm-1": 150, "symmetry": "Ag", "relative_intensity": null, "raman_active": true, "kinetic_energy": "F 78%, Ba 17%"}, {"frequency_cm-1": 152, "symmetry": "B1u (∥ c)", "relative_intensity": 3, "raman_active": false, "kinetic_energy": "F 73%, Ba 17%"}, {"frequency_cm-1": 153, "symmetry": "B3u (∥ a)", "relative_intensity": 3, "raman_active": false, "kinetic_energy": "F 85%"}, {"frequency_cm-1": 158, "symmetry": "B3g", "relative_intensity": null, "raman_active": true, "kinetic_energy": "F 94%"}, {"frequency_cm-1": 174, "symmetry": "Au", "relative_intensity": null, "raman_active": false, "kinetic_energy": "F 89%"}, {"frequency_cm-1": 182, "symmetry": "B2u (∥ b)", "relative_intensity": 0, "raman_active": false, "kinetic_energy": "F 76%"}, {"frequency_cm-1": 184, "symmetry": "Ag", "relative_intensity": null, "raman_active": true, "kinetic_energy": "F 82%"}, {"frequency_cm-1": 184, "symmetry": "B1g", "relative_intensity": null, "raman_active": true, "kinetic_energy": "F 72%, Ti 19%"}, {"frequency_cm-1": 186, "symmetry": "B3u (∥ a)", "relative_intensity": 0, "raman_active": false, "kinetic_energy": "F 88%"}, {"frequency_cm-1": 187, "symmetry": "B2g", "relative_intensity": null, "raman_active": true, "kinetic_energy": "F 62%, O 28%"}, {"frequency_cm-1": 189, "symmetry": "B1u (∥ c)", "relative_intensity": 3, "raman_active": false, "kinetic_energy": "F 61%, O 29%"}, {"frequency_cm-1": 204, "symmetry": "Au", "relative_intensity": null, "raman_active": false, "kinetic_energy": "F 88%"}, {"frequency_cm-1": 209, "symmetry": "B3g", "relative_intensity": null, "raman_active": true, "kinetic_energy": "F 83%"}, {"frequency_cm-1": 222, "symmetry": "B2u (∥ b)", "relative_intensity": 0, "raman_active": false, "kinetic_energy": "F 82%, Ti 16%"}, {"frequency_cm-1": 229, "symmetry": "B1g", "relative_intensity": null, "raman_active": true, "kinetic_energy": "F 75%, Ti 19%"}, {"frequency_cm-1": 245, "symmetry": "Ag", "relative_intensity": null, "raman_active": true, "kinetic_energy": "F 76%, Ti 21%"}, {"frequency_cm-1": 248, "symmetry": "B3u (∥ a)", "relative_intensity": 1, "raman_active": false, "kinetic_energy": "F 64%, Ti 31%"}, {"frequency_cm-1": 252, "symmetry": "B1u (∥ c)", "relative_intensity": 25, "raman_active": false, "kinetic_energy": "F 66%, O 19%, Ti 15%"}, {"frequency_cm-1": 257, "symmetry": "B2g", "relative_intensity": null, "raman_active": true, "kinetic_energy": "F 55%, O 23%, Ti 20%"}, {"frequency_cm-1": 261, "symmetry": "Au", "relative_intensity": null, "raman_active": false, "kinetic_energy": "F 79%, O 17%"}, {"frequency_cm-1": 279, "symmetry": "B2u (∥ b)", "relative_intensity": 4, "raman_active": false, "kinetic_energy": "F 62%, Ti 34%"}, {"frequency_cm-1": 279, "symmetry": "B3g", "relative_intensity": null, "raman_active": true, "kinetic_energy": "F 82%, O 15%"}, {"frequency_cm-1": 280, "symmetry": "B1u (∥ c)", "relative_intensity": 62, "raman_active": false, "kinetic_energy": "F 51%, Ti 36%"}, {"frequency_cm-1": 288, "symmetry": "B1g", "relative_intensity": null, "raman_active": true, "kinetic_energy": "F 78%, Ti 19%"}, {"frequency_cm-1": 293, "symmetry": "B3u (∥ a)", "relative_intensity": 1, "raman_active": false, "kinetic_energy": "F 75%, Ti 16%"}, {"frequency_cm-1": 299, "symmetry": "Ag", "relative_intensity": null, "raman_active": true, "kinetic_energy": "F 84%"}, {"frequency_cm-1": 299, "symmetry": "B2g", "relative_intensity": null, "raman_active": true, "kinetic_energy": "F 62%, Ti 26%"}, {"frequency_cm-1": 323, "symmetry": "Au", "relative_intensity": null, "raman_active": false, "kinetic_energy": "F 54%, O 29%, Ti 17%"}, {"frequency_cm-1": 324, "symmetry": "B3g", "relative_intensity": null, "raman_active": true, "kinetic_energy": "F 52%, O 30%, Ti 17%"}, {"frequency_cm-1": 325, "symmetry": "B2u (∥ b)", "relative_intensity": 19, "raman_active": false, "kinetic_energy": "F 71%, Ti 28%"}, {"frequency_cm-1": 333, "symmetry": "B1g", "relative_intensity": null, "raman_active": true, "kinetic_energy": "F 87%"}, {"frequency_cm-1": 344, "symmetry": "Ag", "relative_intensity": null, "raman_active": true, "kinetic_energy": "F 72%, Ti 18%"}, {"frequency_cm-1": 360, "symmetry": "B3u (∥ a)", "relative_intensity": 1, "raman_active": false, "kinetic_energy": "F 83%"}, {"frequency_cm-1": 374, "symmetry": "Au", "relative_intensity": null, "raman_active": false, "kinetic_energy": "F 87%", "motion": "stretches Ti–F"}, {"frequency_cm-1": 381, "symmetry": "B1u (∥ c)", "relative_intensity": 15, "raman_active": false, "kinetic_energy": "F 89%", "motion": "stretches Ti–F"}, {"frequency_cm-1": 391, "symmetry": "B1g", "relative_intensity": null, "raman_active": true, "kinetic_energy": "O 57%, F 40%"}, {"frequency_cm-1": 391, "symmetry": "B2u (∥ b)", "relative_intensity": 0, "raman_active": false, "kinetic_energy": "O 70%, F 28%"}, {"frequency_cm-1": 392, "symmetry": "B3g", "relative_intensity": null, "raman_active": true, "kinetic_energy": "F 87%", "motion": "stretches Ti–F"}, {"frequency_cm-1": 402, "symmetry": "B2g", "relative_intensity": null, "raman_active": true, "kinetic_energy": "F 89%", "motion": "stretches Ti–F"}, {"frequency_cm-1": 403, "symmetry": "Ag", "relative_intensity": null, "raman_active": true, "kinetic_energy": "F 92%", "motion": "stretches Ti–F"}, {"frequency_cm-1": 411, "symmetry": "B1g", "relative_intensity": null, "raman_active": true, "kinetic_energy": "F 69%, O 18%", "motion": "stretches Ti–F"}, {"frequency_cm-1": 424, "symmetry": "B3u (∥ a)", "relative_intensity": 3, "raman_active": false, "kinetic_energy": "F 92%", "motion": "stretches Ti–F"}, {"frequency_cm-1": 426, "symmetry": "B2u (∥ b)", "relative_intensity": 8, "raman_active": false, "kinetic_energy": "F 79%", "motion": "stretches Ti–F"}, {"frequency_cm-1": 466, "symmetry": "B2u (∥ b)", "relative_intensity": 26, "raman_active": false, "kinetic_energy": "F 83%", "motion": "stretches Ti–F"}, {"frequency_cm-1": 509, "symmetry": "Ag", "relative_intensity": null, "raman_active": true, "kinetic_energy": "O 50%, Ti 28%, F 22%"}, {"frequency_cm-1": 512, "symmetry": "B3u (∥ a)", "relative_intensity": 21, "raman_active": false, "kinetic_energy": "O 46%, F 27%, Ti 27%"}, {"frequency_cm-1": 512, "symmetry": "B1u (∥ c)", "relative_intensity": 100, "raman_active": false, "kinetic_energy": "O 93%", "motion": "stretches Ti–O"}, {"frequency_cm-1": 513, "symmetry": "B2g", "relative_intensity": null, "raman_active": true, "kinetic_energy": "O 93%", "motion": "stretches Ti–O"}, {"frequency_cm-1": 516, "symmetry": "Au", "relative_intensity": null, "raman_active": false, "kinetic_energy": "Ti 65%, O 32%"}, {"frequency_cm-1": 518, "symmetry": "B1g", "relative_intensity": null, "raman_active": true, "kinetic_energy": "F 82%, Ti 16%", "motion": "stretches Ti–F"}, {"frequency_cm-1": 520, "symmetry": "B3g", "relative_intensity": null, "raman_active": true, "kinetic_energy": "Ti 65%, O 29%"}, {"frequency_cm-1": 549, "symmetry": "B2u (∥ b)", "relative_intensity": 10, "raman_active": false, "kinetic_energy": "F 65%, Ti 32%", "motion": "stretches Ti–F"}, {"frequency_cm-1": 574, "symmetry": "Ag", "relative_intensity": null, "raman_active": true, "kinetic_energy": "Ti 47%, F 46%", "motion": "stretches Ti–F"}, {"frequency_cm-1": 576, "symmetry": "B3u (∥ a)", "relative_intensity": 0, "raman_active": false, "kinetic_energy": "Ti 50%, F 42%", "motion": "stretches Ti–F"}, {"frequency_cm-1": 584, "symmetry": "Ag", "relative_intensity": null, "raman_active": true, "kinetic_energy": "F 76%, Ti 23%", "motion": "stretches Ti–F"}, {"frequency_cm-1": 585, "symmetry": "B3u (∥ a)", "relative_intensity": 34, "raman_active": false, "kinetic_energy": "F 74%, Ti 25%", "motion": "stretches Ti–F"}, {"frequency_cm-1": 599, "symmetry": "B1g", "relative_intensity": null, "raman_active": true, "kinetic_energy": "F 56%, Ti 35%", "motion": "stretches Ti–F"}, {"frequency_cm-1": 819, "symmetry": "B2u (∥ b)", "relative_intensity": 23, "raman_active": false, "kinetic_energy": "O 88%", "motion": "stretches Ti–O"}, {"frequency_cm-1": 858, "symmetry": "B1g", "relative_intensity": null, "raman_active": true, "kinetic_energy": "O 84%", "motion": "stretches Ti–O"}]}, "ground_state": {"method": "r²SCAN", "program": "dft", "energy_above_hull_meV_per_atom": 0, "magnetic_order": "none"}, "notes_on_the_results": {"notes": ["The Born charges, as means over directions and each element's atoms, are 2.79 for Ba, 4.95 for Ti, −2.50 for O and −1.31 for F. A line's dipole needn't follow from the mean Born charges, since their principal values run from 3.82 to 6.43 for Ti, from −5.06 to −1.16 for O and from −2.10 to −0.68 for F."]}, "run_times": {"this_property": ["r²SCAN DFPT Γ-point phonons, permittivity and Born charges with their ground state (28 atoms, 24 k-points, further k-points of its own for the field's response): 90 s on 16 vCPUs (AMD EPYC)."]}}